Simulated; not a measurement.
{"case": "P in place of Si at the interface of C54-TiSi₂(111) on Si(001)", "method": "The results below are calculated by density functional theory, and not measured. Each follows the name of its functional. The learned potential PET-MAD relaxed 311 starting structures. From its lowest and displacements of the best, r²SCAN in our DFT code (PAW, 500 eV, Gaussian smearing of 0.1 eV) relaxed 29 to 0.02 eV/Å on a shifted 3×2 k-mesh, and gave the listed sites' values on 6×4. The slab has a dipole correction. Its two ends are held, at the distance that PET-MAD's relaxation or else the clean cell gave, unless r²SCAN's stress across it was over 0.3 GPa and so reset that. HSE06, also in our DFT code, ran on the whole cell at r²SCAN's structures. Its value is its difference from r²SCAN on 3×2, added to r²SCAN's. Taking that on 2×1 instead moves the energies and shifts that are given by up to 0.02 eV. For 5 of HSE06's sites our DFT code warned that a state with a gap or unpaired electrons might lie lower, which wasn't pursued. Band edges are the bulk crystal's in the same functional, placed in the cell by the potential at its atoms. For the lower density, only each region's lowest site, and any undistorted rival of a distorted one, were relaxed again by r²SCAN in a wider cell, with spin where they had it and values on 3×3. The meshes leave a change of under about 0.03 eV between the densities unresolved. A site has spin only where a moment is given. Nothing has spin–orbit coupling.", "check_against_measurements": "This method failed its check against measurements: r²SCAN missed 14 segregation and partition energies at silicides and germanides by 0.46 eV (root mean square), against 0.28 eV for guessing zero, though nearly all of those rest on one study each and about half weren't at equilibrium. Its shifts at the lowest site missed 22 measured changes in the effective barrier, mostly at unknown densities of dopant, by 0.26 eV, against 0.29 eV for guessing no change, and had the right sign for only 11 of the 15 that were 0.1 eV or more. No measurement tested the segregation energy from the semiconductor's interior, which site is lowest, the barriers themselves, or any value in HSE06 or at the lower density.", "numerical_checks": "In 24 cases at contacts, r²SCAN single points in VASP came within 0.08 eV of our DFT code's for one segregation energy each and any shift, and a finer k-mesh moved those by up to 0.04 eV. A longer search found no lower site for that energy but for a form of Se in Si that only a dense sheet can take. A slab thinner by a fifth moved four dopants' energies at one contact by up to 0.07 eV from the semiconductor's interior and 0.13 eV from the metal's.", "limits": "This is one ordered interface at 0 K, with one dopant atom in each cell. It has no steps, dislocations, vacancies, clusters or second phases, which can dominate a real sample, and nothing tests whether so much of the dopant would dissolve.", "interface": "Calculated figures here are r²SCAN's, unless another method is named. C54-TiSi₂ (space group Fddd, with a = 8.23, b = 4.78 and c = 8.52 Å before straining) is laid with its (111) face on Si(001), and its [1 0 −1] direction along the semiconductor's [1 1 0]. The semiconductor has r²SCAN's own lattice, and the contact is strained to fit it, by −2.5% along that direction and +1.2% across it, with a shear strain of 1.3%. That leaves it under a mean compression of 1.7 GPa, which a relaxed film lacks. That stress raises a dopant's energy inside the contact by about 0.05 eV for each 5 Å³ that it adds, and does the opposite for one that shrinks the crystal. This orientation was picked because it fits a small cell, and needn't be the one in which a real film grows. The Si ends in a plane of 6 Si, with 2 bonds between those atoms. The next plane has 1 Si, and the one over it 4 Ti and 3 Si. At the interface, 1 Si lies off the contact's own sites, and is counted with it. The bonds from the semiconductor to the contact, up to 1.2 times the sum of the covalent radii, are 19 Si–Ti of 2.52 to 3.12 Å and 5 Si–Si of 2.36 to 2.57 Å. The slab has 30 Å of the semiconductor under 16 Å of the contact. The contact's far face is held on the strained crystal's sites, and is bare. Hydrogen closes every bond of the semiconductor's far face. The learned potential PET-MAD searched over where each crystal ends and how the two lie, with single atoms of Ti and Si added or removed, and r²SCAN relaxed 10 of its lowest structures. The lowest of those was taken. Short anneals with that potential then found no lower arrangement of the same atoms. The search may have missed a lower structure, and kept only abrupt ones, so any mixing or further reaction of the two crystals is left out. The structure wasn't compared with a measured one.", "definitions": "The segregation energy is that of the cell with P on the lowest site found at the interface, less that with it on the lowest found in one side's interior, both in place of Si. It is negative where the dopant prefers the interface, which reaches from about 4.0 Å under the boundary to 3.9 Å over it. The boundary is the height at which Si, below, meets C54-TiSi₂. The energies in sites count from that lowest site at the interface. Every cell is neutral and has one dopant, so in an interior too the dopants form a sheet. Its carriers can pass to the other side, 1 to 2 nm away, so that reference isn't a bulk crystal's at a set Fermi level. The shift is the doped cell's barrier for electrons less the clean cell's, from the electrostatic potential at the deep atoms of each side, so that it includes any band bending in the first 1 to 2 nm. The barrier for holes changes by as much the other way. A barrier lies between the Fermi level and a band edge of bulk Si, and is negative where the Fermi level is in that band. P was also tried in place of Ti or as an interstitial, with DFT only where the potential put that near the lowest. Sites that replace different atoms are compared at the chemical potentials that the crystals Si and TiSi₂ set.", "warnings": ["Some of these results are doubtful; see the notes after them."], "dopant_density_in_1e14_per_cm2": 1.12, "segregation_energy_eV": {"from the interior of Si": {"r2SCAN": -1.09, "HSE06": -1.18}, "from the interior of C54-TiSi₂": {"r2SCAN": -0.3, "HSE06": -0.28}}, "electron_barrier_shift_eV": {"r2SCAN": -0.04, "HSE06": -0.05}, "lowest_site_at_the_interface": {"relaxed_in": "r2SCAN", "place": "the second atomic layer of C54-TiSi₂", "sort": "in place of Si", "height_over_the_boundary_A": 0.8, "neighbours": "2 Si at 2.28 to 2.40 Å and 4 Ti at 2.48 to 2.67 Å", "replaces_atom": 174}, "partition_energy_eV": {"inside C54-TiSi₂ less inside Si": {"r2SCAN": -0.79, "HSE06": -0.9}}, "barriers_eV": {"r2SCAN": {"clean": {"for electrons": 0.34, "for holes": 0.44}, "doped": {"for electrons": 0.3, "for holes": 0.48}}, "HSE06": {"clean": {"for electrons": 0.49, "for holes": 0.66}, "doped": {"for electrons": 0.44, "for holes": 0.71}}}, "at_a_lower_density_in_r2SCAN": {"dopant_density_in_1e14_per_cm2": 0.56, "segregation_energy_eV": {"from the interior of Si": -1.02, "from the interior of C54-TiSi₂": -0.29}, "electron_barrier_shift_eV": -0.02, "neighbours_at_the_interface": "2 Si at 2.28 to 2.40 Å and 4 Ti at 2.48 to 2.67 Å"}, "sites": [{"relaxed_in": "r2SCAN", "place": "the interior of Si", "sort": "in place of Si", "height_over_the_boundary_A": -14.2, "neighbours": "4 Si at 2.35 to 2.36 Å", "replaces_atom": 98, "counts_as_the_interface": false, "energy_eV": {"r2SCAN": 1.09, "HSE06": 1.18}, "raises_the_upper_ends_levels_against_the_lowers_by_eV": {"r2SCAN": 0.41}}, {"relaxed_in": "r2SCAN", "place": "the seventh atomic layer of Si", "sort": "in place of Si", "height_over_the_boundary_A": -8.8, "neighbours": "4 Si at 2.34 to 2.35 Å", "replaces_atom": 102, "counts_as_the_interface": false, "energy_eV": {"r2SCAN": 0.97}, "raises_the_upper_ends_levels_against_the_lowers_by_eV": {"r2SCAN": 0.38}}, {"relaxed_in": "r2SCAN", "place": "the third atomic layer of Si", "sort": "in place of Si", "height_over_the_boundary_A": -3.4, "neighbours": "4 Si at 2.29 to 2.39 Å", "replaces_atom": 140, "counts_as_the_interface": true, "energy_eV": {"r2SCAN": 0.59, "HSE06": 0.58}, "electron_barrier_shift_eV": {"r2SCAN": -0.25, "HSE06": -0.31}}, {"relaxed_in": "r2SCAN", "place": "the first atomic layer of Si", "sort": "in place of Si", "height_over_the_boundary_A": -1.1, "neighbours": "4 Si at 2.29 to 2.35 Å and 1 Ti at 2.63 Å", "replaces_atom": 142, "counts_as_the_interface": true, "energy_eV": {"r2SCAN": 0.2}, "electron_barrier_shift_eV": {"r2SCAN": -0.1}}, {"relaxed_in": "r2SCAN", "place": "the second atomic layer of C54-TiSi₂", "sort": "in place of Si", "height_over_the_boundary_A": 0.7, "neighbours": "2 Si at 2.35 to 2.55 Å and 4 Ti at 2.43 to 2.74 Å", "replaces_atom": 154, "counts_as_the_interface": true, "energy_eV": {"r2SCAN": 0.16}, "electron_barrier_shift_eV": {"r2SCAN": -0.02}}, {"relaxed_in": "r2SCAN", "place": "the second atomic layer of C54-TiSi₂", "sort": "in place of Si", "height_over_the_boundary_A": 0.7, "neighbours": "3 Si at 2.41 to 2.69 Å and 4 Ti at 2.48 to 2.73 Å", "replaces_atom": 164, "counts_as_the_interface": true, "energy_eV": {"r2SCAN": 0.12}, "electron_barrier_shift_eV": {"r2SCAN": 0.01}}, {"relaxed_in": "r2SCAN", "place": "the second atomic layer of C54-TiSi₂", "sort": "in place of Si", "height_over_the_boundary_A": 0.8, "neighbours": "2 Si at 2.28 to 2.40 Å and 4 Ti at 2.48 to 2.67 Å", "replaces_atom": 174, "counts_as_the_interface": true, "energy_eV": {"r2SCAN": 0.0, "HSE06": 0.0}, "electron_barrier_shift_eV": {"r2SCAN": -0.04, "HSE06": -0.05}}, {"relaxed_in": "r2SCAN", "place": "the third atomic layer of C54-TiSi₂", "sort": "in place of Si", "height_over_the_boundary_A": 2.1, "neighbours": "3 Si at 2.37 to 2.76 Å and 5 Ti at 2.45 to 2.82 Å", "replaces_atom": 173, "counts_as_the_interface": true, "energy_eV": {"r2SCAN": 0.11, "HSE06": 0.13}, "electron_barrier_shift_eV": {"r2SCAN": -0.01, "HSE06": -0.01}}, {"relaxed_in": "r2SCAN", "place": "the interior of C54-TiSi₂", "sort": "in place of Si", "height_over_the_boundary_A": 6.9, "neighbours": "5 Ti at 2.48 to 2.77 Å and 3 Si at 2.49 to 2.66 Å", "replaces_atom": 223, "counts_as_the_interface": false, "energy_eV": {"r2SCAN": 0.31}}, {"relaxed_in": "r2SCAN", "place": "the interior of C54-TiSi₂", "sort": "in place of Si", "height_over_the_boundary_A": 8.1, "neighbours": "5 Ti at 2.46 to 2.76 Å and 3 Si at 2.51 to 2.69 Å", "replaces_atom": 196, "counts_as_the_interface": false, "energy_eV": {"r2SCAN": 0.3, "HSE06": 0.28}}], "change_in_an_electrons_potential_energy": {"about": "In r²SCAN, with the dopant on that lowest site: the median over the other atoms in slices of 4 Å, against the deep atoms of Si.", "height_over_the_boundary_A": [-30, -26, -22, -18, -14, -10, -6, -2, 2, 6, 10, 14], "eV": [0.0, 0.0, 0.0, 0.0, 0.0, 0.0, 0.0, 0.01, 0.02, 0.04, 0.04, 0.04]}, "structures": {"about": "Cartesian positions in Å, both relaxed in r²SCAN. The doped one has the lowest site at the interface, and began from PET-MAD's relaxed structure. Atoms count from 1.", "cell": [[7.6993, 0.0, 0.0], [0.0, 11.5489, 0.0], [0.0, 0.0, 60.6625]], "boundary_z": 38.3, "held_atoms": [1, 2, 9, 10, 17, 18, 25, 26, 33, 34, 41, 42, 49, 50, 51, 52, 53, 54, 55, 56, 57, 58, 59, 60, 203, 204, 205, 206, 219, 220, 221, 222, 235, 236, 237, 238, 251, 252, 253, 254], "clean": ["Si 1.613 9.619 7.873", "Si 1.961 11.544 9.159", "Si 3.881 7.694 10.517", "Si 3.844 9.618 11.877", "Si 5.769 5.768 13.237", "Si 5.772 7.693 14.598", "Si 7.697 3.843 15.958", "Si 7.697 5.767 17.319", "Si 1.613 1.920 7.873", "Si 1.961 3.844 9.159", "Si 3.881 11.543 10.518", "Si 3.844 1.919 11.877", "Si 5.769 9.618 13.237", "Si 5.772 11.542 14.598", "Si 7.697 7.692 15.958", "Si 7.697 9.617 17.319", "Si 1.613 5.769 7.873", "Si 1.961 7.694 9.159", "Si 3.881 3.844 10.517", "Si 3.844 5.769 11.877", "Si 5.769 1.918 13.237", "Si 5.772 3.843 14.597", "Si 7.697 11.542 15.958", "Si 7.697 1.918 17.319", "Si 5.462 9.619 7.874", "Si 5.810 11.544 9.159", "Si 0.032 7.694 10.517", "Si 7.694 9.618 11.877", "Si 1.920 5.768 13.237", "Si 1.922 7.693 14.597", "Si 3.847 3.843 15.957", "Si 3.847 5.767 17.319", "Si 5.462 1.920 7.873", "Si 5.811 3.844 9.159", "Si 0.032 11.543 10.517", "Si 7.694 1.919 11.877", "Si 1.920 9.618 13.237", "Si 1.922 11.542 14.597", "Si 3.847 7.692 15.958", "Si 3.847 9.617 17.319", "Si 5.462 5.769 7.874", "Si 5.810 7.694 9.159", "Si 0.032 3.844 10.517", "Si 7.694 5.769 11.877", "Si 1.920 1.918 13.237", "Si 1.922 3.843 14.597", "Si 3.847 11.542 15.958", "Si 3.847 1.918 17.318", "H 0.140 9.620 7.670", "H 2.180 9.618 6.500", "H 0.139 1.919 7.671", "H 2.179 1.920 6.500", "H 0.139 5.769 7.670", "H 2.180 5.769 6.500", "H 6.028 9.619 6.500", "H 3.989 9.619 7.672", "H 3.989 1.919 7.672", "H 6.028 1.919 6.500", "H 6.028 5.769 6.500", "H 3.989 5.769 7.673", "Si 1.922 1.918 18.679", "Si 1.922 3.842 20.042", "Si 3.847 11.541 21.400", "Si 3.848 1.915 22.763", "Si 5.773 9.617 24.120", "Si 5.771 11.537 25.488", "Si 7.699 7.697 26.848", "Si 7.698 9.619 28.219", "Si 1.932 5.773 29.555", "Si 1.918 7.683 30.941", "Si 3.842 3.825 32.275", "Si 1.922 5.766 18.680", "Si 1.922 7.691 20.041", "Si 3.847 3.842 21.404", "Si 3.848 5.766 22.766", "Si 5.772 1.914 24.126", "Si 5.774 3.837 25.489", "Si 7.696 11.537 26.847", "Si 0.001 1.908 28.211", "Si 1.924 9.614 29.587", "Si 1.938 11.531 30.966", "Si 3.855 7.686 32.285", "Si 1.922 9.616 18.680", "Si 1.923 11.542 20.039", "Si 3.847 7.690 21.402", "Si 3.847 9.617 22.761", "Si 5.773 5.765 24.128", "Si 5.775 7.696 25.483", "Si 0.002 3.836 26.849", "Si 0.001 5.767 28.201", "Si 1.923 1.901 29.579", "Si 1.928 3.847 30.904", "Si 3.872 0.005 32.345", "Si 5.771 1.918 18.679", "Si 5.771 3.842 20.041", "Si 7.696 11.542 21.398", "Si 7.696 1.914 22.763", "Si 1.921 9.619 24.119", "Si 1.923 11.538 25.488", "Si 3.843 7.698 26.831", "Si 3.843 9.607 28.213", "Si 5.761 5.772 29.539", "Si 5.775 7.672 30.925", "Si 7.695 3.896 32.238", "Si 5.772 5.767 18.680", "Si 5.772 7.691 20.041", "Si 7.696 3.840 21.403", "Si 7.696 5.765 22.763", "Si 1.922 1.913 24.123", "Si 1.921 3.838 25.482", "Si 3.847 11.536 26.853", "Si 3.846 1.913 28.212", "Si 5.768 9.608 29.574", "Si 5.761 11.537 30.927", "Si 7.689 7.646 32.308", "Si 5.771 9.616 18.679", "Si 5.771 11.542 20.038", "Si 7.696 7.691 21.402", "Si 7.696 9.619 22.759", "Si 1.921 5.765 24.123", "Si 1.918 7.695 25.477", "Si 3.844 3.836 26.844", "Si 3.842 5.775 28.182", "Si 5.775 1.917 29.570", "Si 5.760 3.863 30.905", "Si 7.678 11.518 32.282", "Si 3.830 5.750 33.620", "Si 5.869 1.981 35.017", "Si 5.734 3.862 36.501", "Si 0.124 11.241 37.838", "Si 3.899 9.591 33.672", "Si 5.705 5.711 35.012", "Si 5.696 7.583 36.441", "Si 7.649 4.513 37.838", "Si 3.860 1.950 33.712", "Si 5.806 9.567 35.093", "Si 5.909 0.021 36.325", "Si 0.091 7.155 37.721", "Si 0.005 5.739 33.724", "Si 1.812 1.990 34.929", "Si 1.864 3.818 36.444", "Si 3.823 0.622 37.142", "Si 7.676 9.575 33.644", "Si 1.980 5.737 35.074", "Si 1.965 7.712 36.377", "Si 3.824 2.926 37.617", "Si 7.666 1.963 33.528", "Si 1.930 9.582 34.946", "Si 1.792 0.007 36.178", "Si 3.771 7.650 37.939", "Ti 1.725 3.331 39.183", "Ti 4.665 9.131 40.071", "Si 3.154 7.198 40.528", "Si 3.262 5.378 38.974", "Si 2.482 4.306 41.379", "Ti 2.464 0.499 42.938", "Ti 5.565 6.344 43.834", "Si 4.046 4.374 44.209", "Si 4.740 5.311 41.680", "Si 3.982 2.467 42.602", "Ti 5.539 0.287 39.170", "Ti 0.909 6.141 40.026", "Si 6.990 4.340 40.477", "Si 7.066 2.334 39.066", "Si 6.293 1.379 41.383", "Ti 6.310 9.157 42.975", "Ti 1.717 3.456 43.843", "Si 0.180 1.515 44.238", "Si 0.859 2.430 41.706", "Si 0.127 11.156 42.688", "Ti 1.539 9.011 39.182", "Ti 4.736 3.364 40.068", "Si 3.208 1.419 40.447", "Si 3.116 11.001 39.068", "Si 2.390 10.050 41.391", "Ti 2.454 6.279 42.959", "Ti 5.562 0.557 43.862", "Si 4.027 10.153 44.234", "Si 4.690 11.066 41.708", "Si 3.981 8.251 42.633", "Ti 5.570 6.324 39.160", "Ti 0.888 0.459 40.163", "Si 7.080 10.033 40.670", "Si 6.706 9.175 38.554", "Si 6.286 7.250 41.322", "Ti 6.304 3.389 42.945", "Ti 1.711 9.206 43.854", "Si 0.184 7.255 44.225", "Si 0.868 8.129 41.669", "Si 0.132 5.358 42.611", "Si 3.283 1.521 45.115", "Ti 3.290 9.270 46.703", "Ti 6.403 3.544 47.595", "Si 4.872 1.588 47.964", "Si 5.558 2.528 45.438", "Si 4.819 11.232 46.355", "Si 4.126 10.286 48.872", "Ti 4.119 6.479 50.450", "Ti 7.243 0.750 51.350", "Si 5.714 10.343 51.711", "Si 6.411 11.287 49.181", "Si 5.654 8.439 50.104", "Si 4.971 7.536 52.580", "Ti 4.974 3.731 54.163", "Si 7.246 8.537 52.907", "Si 6.501 5.692 53.809", "Si 7.137 10.178 45.141", "Ti 7.141 6.381 46.703", "Ti 2.553 0.657 47.596", "Si 1.024 10.248 47.968", "Si 1.709 11.179 45.443", "Si 0.969 8.343 46.348", "Si 0.275 7.399 48.870", "Ti 0.271 3.592 50.449", "Ti 3.393 9.412 51.350", "Si 1.865 7.455 51.710", "Si 2.560 8.399 49.181", "Si 1.805 5.549 50.106", "Si 1.121 4.649 52.580", "Ti 1.124 0.843 54.163", "Si 3.396 5.649 52.907", "Si 2.651 2.805 53.809", "Si 3.284 7.298 45.125", "Ti 3.294 3.498 46.695", "Ti 6.403 9.315 47.602", "Si 4.873 7.357 47.967", "Si 5.558 8.289 45.449", "Si 4.818 5.463 46.340", "Si 4.127 4.511 48.867", "Ti 4.120 0.705 50.452", "Ti 7.243 6.523 51.352", "Si 5.715 4.566 51.711", "Si 6.410 5.513 49.181", "Si 5.655 2.664 50.102", "Si 4.971 1.762 52.580", "Ti 4.974 9.505 54.163", "Si 7.246 2.762 52.907", "Si 6.501 11.466 53.809", "Si 7.133 4.417 45.113", "Ti 7.140 0.613 46.700", "Ti 2.555 6.428 47.599", "Si 1.020 4.477 47.970", "Si 1.712 5.407 45.443", "Si 0.973 2.573 46.355", "Si 0.277 1.624 48.869", "Ti 0.271 9.368 50.449", "Ti 3.395 3.637 51.348", "Si 1.866 1.680 51.710", "Si 2.560 2.625 49.179", "Si 1.805 11.325 50.103", "Si 1.121 10.423 52.580", "Ti 1.124 6.618 54.163", "Si 3.396 11.424 52.907", "Si 2.651 8.579 53.809"], "doped": ["Si 1.613 9.619 7.813", "Si 1.961 11.544 9.099", "Si 3.880 7.692 10.460", "Si 3.840 9.616 11.821", "Si 5.764 5.765 13.183", "Si 5.763 7.689 14.545", "Si 7.687 3.838 15.907", "Si 7.684 5.762 17.271", "Si 1.613 1.920 7.814", "Si 1.961 3.844 9.099", "Si 3.880 11.542 10.460", "Si 3.840 1.917 11.821", "Si 5.764 9.615 13.183", "Si 5.763 11.539 14.545", "Si 7.687 7.688 15.908", "Si 7.684 9.612 17.270", "Si 1.613 5.769 7.813", "Si 1.961 7.694 9.099", "Si 3.881 3.842 10.460", "Si 3.840 5.767 11.821", "Si 5.764 1.915 13.183", "Si 5.763 3.840 14.545", "Si 7.687 11.538 15.908", "Si 7.684 1.913 17.270", "Si 5.462 9.619 7.814", "Si 5.810 11.544 9.099", "Si 0.031 7.692 10.459", "Si 7.689 9.616 11.821", "Si 1.914 5.765 13.182", "Si 1.914 7.689 14.545", "Si 3.837 3.839 15.907", "Si 3.834 5.762 17.271", "Si 5.462 1.920 7.814", "Si 5.811 3.844 9.099", "Si 0.031 11.542 10.460", "Si 7.689 1.917 11.821", "Si 1.914 9.615 13.183", "Si 1.914 11.539 14.545", "Si 3.837 7.687 15.908", "Si 3.834 9.612 17.270", "Si 5.462 5.769 7.814", "Si 5.810 7.694 9.099", "Si 0.031 3.842 10.460", "Si 7.689 5.767 11.821", "Si 1.914 1.915 13.183", "Si 1.913 3.840 14.545", "Si 3.837 11.537 15.908", "Si 3.834 1.913 17.269", "H 0.140 9.620 7.610", "H 2.180 9.619 6.440", "H 0.139 1.919 7.611", "H 2.179 1.920 6.440", "H 0.139 5.769 7.610", "H 2.180 5.769 6.440", "H 6.028 9.619 6.440", "H 3.989 9.619 7.612", "H 3.989 1.920 7.612", "H 6.028 1.920 6.440", "H 6.028 5.769 6.441", "H 3.989 5.769 7.613", "Si 1.909 1.912 18.633", "Si 1.906 3.835 19.997", "Si 3.830 11.534 21.357", "Si 3.828 1.908 22.722", "Si 5.751 9.608 24.081", "Si 5.747 11.527 25.450", "Si 7.674 7.686 26.811", "Si 7.671 9.608 28.184", "Si 1.901 5.760 29.526", "Si 1.886 7.669 30.913", "Si 3.813 3.817 32.243", "Si 1.909 5.760 18.634", "Si 1.906 7.684 19.996", "Si 3.830 3.834 21.360", "Si 3.828 5.758 22.724", "Si 5.751 1.905 24.087", "Si 5.749 3.828 25.451", "Si 7.672 11.526 26.811", "Si -0.026 1.897 28.175", "Si 1.895 9.600 29.555", "Si 1.906 11.518 30.934", "Si 3.824 7.673 32.258", "Si 1.909 9.610 18.633", "Si 1.906 11.536 19.995", "Si 3.830 7.683 21.359", "Si 3.827 9.609 22.719", "Si 5.752 5.756 24.088", "Si 5.750 7.686 25.445", "Si -0.023 3.826 26.813", "Si -0.027 5.757 28.167", "Si 1.895 1.888 29.546", "Si 1.895 3.832 30.876", "Si 3.841 -0.008 32.312", "Si 5.758 1.912 18.632", "Si 5.755 3.835 19.996", "Si 7.678 11.535 21.355", "Si 7.675 1.907 22.722", "Si 1.899 9.610 24.078", "Si 1.899 11.529 25.449", "Si 3.817 7.687 26.795", "Si 3.815 9.595 28.178", "Si 5.730 5.763 29.503", "Si 5.743 7.660 30.894", "Si 7.655 3.881 32.206", "Si 5.758 5.760 18.633", "Si 5.755 7.685 19.995", "Si 7.679 3.833 21.359", "Si 7.675 5.757 22.721", "Si 1.901 1.904 24.083", "Si 1.897 3.829 25.443", "Si 3.822 11.524 26.816", "Si 3.818 1.901 28.177", "Si 5.739 9.596 29.540", "Si 5.731 11.525 30.894", "Si 7.653 7.630 32.280", "Si 5.758 9.610 18.632", "Si 5.755 11.535 19.993", "Si 7.679 7.683 21.358", "Si 7.675 9.611 22.717", "Si 1.899 5.757 24.083", "Si 1.893 7.686 25.439", "Si 3.818 3.825 26.808", "Si 3.811 5.764 28.148", "Si 5.747 1.905 29.534", "Si 5.727 3.853 30.867", "Si 7.646 11.502 32.253", "Si 3.807 5.737 33.595", "Si 5.816 1.962 34.996", "Si 5.702 3.839 36.485", "Si 0.056 11.263 37.792", "Si 3.864 9.581 33.645", "Si 5.681 5.692 34.995", "Si 5.697 7.564 36.423", "Si 7.620 4.479 37.827", "Si 3.816 1.939 33.676", "Si 5.769 9.547 35.074", "Si 5.841 0.001 36.311", "Si 0.096 7.183 37.720", "Si -0.026 5.720 33.695", "Si 1.764 2.000 34.887", "Si 1.835 3.813 36.424", "Si 3.732 0.594 37.150", "Si 7.637 9.560 33.618", "Si 1.952 5.724 35.040", "Si 1.958 7.696 36.348", "Si 3.787 2.913 37.605", "Si 7.614 1.948 33.498", "Si 1.892 9.570 34.919", "Si 1.728 0.016 36.115", "Si 3.762 7.622 37.907", "Ti 1.719 3.337 39.179", "Ti 4.645 9.167 40.044", "Si 3.160 7.216 40.506", "Si 3.274 5.382 38.961", "Si 2.491 4.302 41.363", "Ti 2.479 0.509 42.933", "Ti 5.572 6.346 43.820", "Si 4.052 4.379 44.199", "Si 4.745 5.313 41.661", "Si 3.991 2.478 42.605", "Ti 5.524 0.281 39.195", "Ti 0.917 6.136 40.007", "Si 6.992 4.341 40.465", "Si 7.067 2.325 39.063", "Si 6.293 1.383 41.391", "Ti 6.324 9.158 42.970", "Ti 1.722 3.458 43.832", "Si 0.191 1.520 44.233", "Si 0.851 2.427 41.688", "Si 0.144 11.156 42.690", "Ti 1.588 9.103 39.185", "Ti 4.733 3.354 40.048", "Si 3.222 1.405 40.456", "P 3.154 11.017 39.045", "Si 2.395 10.055 41.422", "Ti 2.465 6.283 42.944", "Ti 5.574 0.561 43.867", "Si 4.036 10.154 44.235", "Si 4.717 11.055 41.751", "Si 3.995 8.253 42.624", "Ti 5.590 6.334 39.138", "Ti 0.914 0.446 40.131", "Si 7.086 10.045 40.669", "Si 6.727 9.182 38.561", "Si 6.293 7.259 41.302", "Ti 6.315 3.394 42.939", "Ti 1.720 9.205 43.850", "Si 0.192 7.254 44.215", "Si 0.878 8.133 41.654", "Si 0.141 5.362 42.593", "Si 3.292 1.525 45.112", "Ti 3.298 9.268 46.699", "Ti 6.408 3.548 47.592", "Si 4.877 1.592 47.962", "Si 5.565 2.535 45.436", "Si 4.826 11.234 46.354", "Si 4.130 10.287 48.868", "Ti 4.123 6.479 50.448", "Ti 7.244 0.751 51.348", "Si 5.716 10.343 51.710", "Si 6.416 11.288 49.178", "Si 5.657 8.440 50.101", "Si 4.971 7.536 52.580", "Ti 4.974 3.731 54.163", "Si 7.246 8.537 52.907", "Si 6.501 5.692 53.809", "Si 7.146 10.179 45.137", "Ti 7.150 6.382 46.698", "Ti 2.558 0.660 47.593", "Si 1.032 10.248 47.963", "Si 1.721 11.178 45.438", "Si 0.976 8.343 46.341", "Si 0.280 7.400 48.866", "Ti 0.273 3.593 50.448", "Ti 3.394 9.413 51.348", "Si 1.868 7.456 51.710", "Si 2.564 8.400 49.178", "Si 1.807 5.551 50.104", "Si 1.121 4.649 52.580", "Ti 1.124 0.843 54.163", "Si 3.396 5.649 52.907", "Si 2.651 2.805 53.809", "Si 3.292 7.298 45.115", "Ti 3.301 3.502 46.690", "Ti 6.410 9.316 47.598", "Si 4.879 7.359 47.963", "Si 5.569 8.287 45.445", "Si 4.827 5.465 46.335", "Si 4.131 4.514 48.864", "Ti 4.124 0.706 50.450", "Ti 7.244 6.525 51.350", "Si 5.717 4.567 51.711", "Si 6.414 5.514 49.179", "Si 5.658 2.666 50.101", "Si 4.971 1.762 52.580", "Ti 4.974 9.505 54.163", "Si 7.246 2.762 52.907", "Si 6.501 11.466 53.809", "Si 7.141 4.421 45.105", "Ti 7.148 0.615 46.695", "Ti 2.560 6.431 47.593", "Si 1.027 4.480 47.966", "Si 1.719 5.407 45.436", "Si 0.980 2.576 46.351", "Si 0.282 1.626 48.866", "Ti 0.274 9.368 50.447", "Ti 3.396 3.637 51.347", "Si 1.868 1.680 51.710", "Si 2.565 2.626 49.176", "Si 1.808 11.326 50.100", "Si 1.121 10.423 52.580", "Ti 1.124 6.618 54.163", "Si 3.396 11.424 52.907", "Si 2.651 8.579 53.809"]}, "notes_on_the_results": {"warnings": ["In r²SCAN a site about halfway to the interior of Si differs from the like site there by −0.12 eV, so that reference depends on its depth or its neighbours."]}, "run_times": ["r²SCAN relaxation in our DFT code, 30 runs (254 to 255 atoms): 346 to 931 s each on 16 vCPUs (AMD EPYC).", "search of the dopant's sites with the learned potential PET-MAD (254 atoms): 1,466 s on 16 vCPUs (AMD EPYC).", "r²SCAN single point in our DFT code, 17 runs (2 to 254 atoms): 3 to 870 s each on 16 vCPUs (AMD EPYC).", "r²SCAN single point in our DFT code, 13 runs (254 to 508 atoms): 368 to 618 s each on 32 vCPUs (AMD EPYC).", "HSE06 single point in our DFT code, 12 runs (254 atoms): 157 to 769 s each on 32 vCPUs (AMD EPYC).", "r²SCAN relaxation in our DFT code, 4 runs (508 atoms): 870 to 1,177 s each on 32 vCPUs (AMD EPYC).", "run in our DFT code that needed a larger machine (508 atoms): 903 s on 32 vCPUs (AMD EPYC).", "r²SCAN single point in our DFT code (508 atoms): 786 s on 60 vCPUs (Intel Xeon).", "r²SCAN band edges of a bulk crystal in our DFT code, 2 runs (2 atoms): 5 s each on 16 vCPUs (AMD EPYC).", "HSE06 band edges of a bulk crystal in our DFT code (2 atoms): 7 s on 16 vCPUs (AMD EPYC)."]}